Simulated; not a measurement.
{"formula": "SrCaAuSb", "space_group": "F-43m", "property": "band gap under pressure", "method": {"name": "r²SCAN+rVV10, from cells of slightly less and more volume with the shape and atoms relaxed, at 0 K", "program": "dft", "known_error": "In our tests of r²SCAN on nine mostly stiff crystals without moments, the gap's dE/d ln V was on average 1.0 eV from the measured one and its dE/dP 7 meV per GPa, though a soft crystal's error per GPa can be many times that."}, "notes": ["The slopes leave out spin–orbit coupling, which can change them.", "The remaining notes are on the crystal's structure and ground state.", "Without spin–orbit coupling, a narrow gap in r²SCAN+rVV10 of a compound of Sb, Te, Hg or Tl can be too wide as well as too narrow.", "With spin–orbit coupling a gap in r²SCAN+rVV10 is usually too narrow, so it needn't be nearer the real one than the gap without."], "caution": "Some of these results are doubtful; see the notes after them.", "structure": {"cell": {"a": 7.646}, "sites": [["Sr", "4a", 0, 0, 0], ["Ca", "4b", 0.5, 0.5, 0.5], ["Au", "4c", 0.25, 0.25, 0.25], ["Sb", "4d", 0.75, 0.75, 0.75]], "relaxed_in": "r²SCAN+rVV10", "starting_structure": "a calculated one from the Alexandria database"}, "values": {"gap_slope_with_pressure_meV_per_GPa": -29.2, "gap_slope_with_log_volume_eV": 1.37, "least_direct_gap_slope_with_log_volume_eV": null, "hydrostatic_bulk_modulus_GPa": 46.8}, "ground_state": {"method": "r²SCAN+rVV10", "program": "dft", "energy_above_hull_meV_per_atom": 47, "band_gap_eV": 0.67, "band_gap_with_spin_orbit_eV": 0.42, "magnetic_order": "none"}, "notes_on_the_results": {"notes": ["With 2% less and more volume (steps of 0.02 in ln V), and the shape and atoms relaxed, the pressure changes by +0.98 and −0.90 GPa, which is a bulk modulus of 46.8 GPa.", "The r²SCAN+rVV10 gap changes by −28 meV when squeezed and by +27 meV when stretched, so dE/d ln V is 1.37 eV and dE/dP is −29.2 meV per GPa.", "The least direct gap changes by −26 meV when squeezed and by −11 meV when stretched. Those make no single slope. The squeezed side alone gives a dE/d ln V of 1.31 eV and the stretched side −0.55, and neither counts as a result."]}, "run_times": {"this_property": ["r²SCAN+rVV10 relaxation in a fixed cell, 3 runs (4 atoms, 7×7×7 k-mesh, 1 step): 7 to 8 s each on 4 vCPUs (AMD EPYC), summing to 22 s.", "r²SCAN+rVV10 single point with band energies, 3 runs (4 atoms, 6×6×6 k-mesh, bands at 23 k-points): 8 s each on 4 vCPUs (AMD EPYC), summing to 24 s.", "Together these used 3.1 vCPU-minutes."]}}